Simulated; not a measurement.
{"material": "Os(0001) on LaInO₃(100) (orthorhombic perovskite structure)", "family": "metal films on oxides and halides", "design": {"metal": "Os(0001)", "substrate": "LaInO3(100)"}, "interface": "Os(0001) on LaInO₃(100) (orthorhombic perovskite structure)", "metal_structure": "hcp", "model": "A clean film on a clean face, at 0 K. It is strained to a common cell with at least six of its atoms to a layer, and never to a smaller one or a multiple of that, even where the two lattices match, so it usually meets the face at many different sites. The work of adhesion is the work to part them, or twice the metal's surface energy if that is less. The contact angle follows from it by the Young–Dupré equation.", "method": "r²SCAN+rVV10 with PAW at 450 eV, in the DFT code. The learned potential PET-MAD searched for the face's reconstruction and the film's placing, and DFT relaxed the lowest that it found, with the ceramic's lower half held and the film's outer layers rigid. There is no dipole correction. Each material's crystal and surface energy, and an insulator's band edges, were calculated once beforehand, and aren't among this design's timed runs.", "check_against_measurements": {"summary": "The work of adhesion was compared with published wetting, mostly read at second hand (Harding 1970, Ogino 1973, Li 1992, Gladkikh 2015, and others). Nearly all is of liquid drops, whose works were divided by 0.78, the median ratio of the liquids' measured tensions to the calculated surface energies. On 46 pairs, changes were 0.73 J/m² off, against 0.84 for predicting none, but changes of substrate alone were no better than predicting none, and Fe, Co and Ni on silica came out about 1 J/m² too low. So the least change is supported only for a change of metal. A single contact angle, fitted to all pairs, does better, at 0.60. Pairs that reacted in the laboratory were left out, though some are allowed here, such as Ti on MgO. The angle was not scored, and the height and the barrier are unchecked. Three pairs that were found later, on Y₂O₃ and BaTiO₃, were missed by 0.4 to 0.6 J/m², and leave those figures nearly as they are. Only 16 of the listed crystals were compared, so the rest are unchecked, as are films of Sb, Bi and compounds.", "properties": {"work of adhesion": {"bar": "missed, with an error in a change of 0.73 J/m² where at most 0.45 was allowed, and 73% of signs right where 80% were needed", "least_change_taken_as_resolved": "0.8 J/m²"}}, "failed": {"a work of adhesion's change between two substrates": "an error in a change of 0.68 J/m², against a bar of 0.45 and 0.60 for predicting no change"}}, "known_limit": "The work to part is the strained film's, while the metal's surface energy is the unstrained one. The contact angle, the cap on the work of adhesion and any interface energy therefore mix the two, and may be biased where the strain changes the film's area by over 5%, as it does in this cell. The size of that bias wasn't calculated.", "work_of_adhesion_J_per_m2": 2.1, "work_to_part_J_per_m2": 2.1, "work_to_part_before_sides_relax_J_per_m2": 3.34, "work_to_part_by_PET_MAD_J_per_m2": 1.56, "given_back_as_sides_relax_J_per_m2": {"film": 0.07, "ceramic": 1.16}, "contact_angle_degrees": 115, "metal_surface_energy_J_per_m2": 3.64, "ceramic_surface_energy_mean_of_both_faces_J_per_m2": 1.37, "first_layer_above_highest_ceramic_atom_angstrom": 1.6, "first_layer_to_nearest_ceramic_atom": {"Os–O": {"least_angstrom": 1.95, "mean_angstrom": 2.6, "film_atoms": 20, "film_atoms_near_the_least": 11, "near_means_within_angstrom": 0.35}, "Os–La": {"least_angstrom": 3.02, "mean_angstrom": 3.68, "film_atoms": 20, "film_atoms_near_the_least": 6, "near_means_within_angstrom": 0.35}, "Os–In": {"least_angstrom": 2.7, "mean_angstrom": 3.31, "film_atoms": 20, "film_atoms_near_the_least": 6, "near_means_within_angstrom": 0.35}}, "in_the_top_angstrom_of_a_cell_of_the_bare_face": "3 O, 1 La and 2 In", "area_angstrom2": 141.0, "film_principal_strains": [0.0471, 0.0428], "angle_as_laid_between_film_shortest_in_plane_bond_and_face_shortest_repeat_degrees": 0.0, "k_mesh": [5, 1, 1], "electron_barrier_with_HSE06_edges_eV": 1.8, "ceramic_HSE06_gap_on_its_mesh_eV": 4.39, "barrier_range_over_the_middle_atoms_eV": 0.98, "barrier_definition": "The bulk's HSE06 conduction edge, lined up on the electrostatic potential at the slab's middle atoms, less the slab's r²SCAN+rVV10 Fermi level. The range is the span of those atoms' line-ups. That span is between single sites of a thin, relaxed slab, and isn't the mean's error. In 173 test designs the innermost atoms alone moved the mean by at most about 0.25 eV.", "bulk_HSE06_and_r2SCAN_edges_seconds_on_16_CPUs": 162, "crystals": ["LaInO₃ is indexed in Pnma, with a = 5.934 Å, b = 8.219 Å, c = 5.718 Å, as DFT relaxed it. It started from the Crystallography Open Database's entry 2013696, which PET-MAD relaxed first."], "structure_relaxed_by_PET_MAD": {"cell_angstrom": [[0.0, 5.718, 0.0], [-24.657, 0.0, 0.0], [0.0, 0.0, 30.025]], "elements": ["O", "O", "O", "O", "O", "O", "La", "La", "La", "O", "O", "O", "In", "In", "In", "In", "In", "In", "O", "O", "O", "La", "La", "La", "O", "O", "O", "O", "O", "O", "O", "O", "O", "O", "O", "O", "La", "La", "La", "O", "O", "O", "In", "In", "In", "In", "In", "In", "O", "O", "O", "La", "La", "La", "O", "O", "O", "O", "O", "O", "O", "O", "O", "O", "O", "O", "La", "La", "La", "O", "O", "O", "In", "In", "In", "In", "In", "In", "O", "O", "O", "La", "La", "La", "O", "O", "O", "O", "O", "O", "O", "O", "O", "O", "O", "O", "La", "La", "La", "O", "O", "O", "In", "In", "In", "In", "In", "In", "O", "O", "O", "La", "La", "La", "O", "O", "O", "O", "O", "O", "Os", "Os", "Os", "Os", "Os", "Os", "Os", "Os", "Os", "Os", "Os", "Os", "Os", "Os", "Os", "Os", "Os", "Os", "Os", "Os", "Os", "Os", "Os", "Os", "Os", "Os", "Os", "Os", "Os", "Os", "Os", "Os", "Os", "Os", "Os", "Os", "Os", "Os", "Os", "Os", "Os", "Os", "Os", "Os", "Os", "Os", "Os", "Os", "Os", "Os", "Os", "Os", "Os", "Os", "Os", "Os", "Os", "Os", "Os", "Os", "Os", "Os", "Os", "Os", "Os", "Os", "Os", "Os", "Os", "Os", "Os", "Os", "Os", "Os", "Os", "Os", "Os", "Os", "Os", "Os"], "positions_angstrom": [[-4.254, 1.949, 5.5], [-12.473, 1.949, 5.5], [-20.692, 1.949, 5.5], [-8.079, 1.949, 5.5], [-16.298, 1.949, 5.5], [-24.517, 1.949, 5.5], [-2.056, 2.728, 6.146], [-10.276, 2.728, 6.146], [-18.495, 2.728, 6.146], [-6.166, 5.07, 6.036], [-14.385, 5.07, 6.036], [-22.604, 5.07, 6.036], [-24.543, 0.088, 6.436], [-8.105, 0.088, 6.436], [-16.324, 0.088, 6.436], [-4.227, 0.088, 6.436], [-12.446, 0.088, 6.436], [-20.666, 0.088, 6.436], [-2.057, 0.398, 6.503], [-10.276, 0.398, 6.503], [-18.495, 0.398, 6.503], [-6.167, 2.8, 6.546], [-14.386, 2.8, 6.546], [-22.605, 2.8, 6.546], [-3.632, 4.03, 7.494], [-11.851, 4.03, 7.494], [-20.07, 4.03, 7.494], [-0.48, 4.03, 7.493], [-8.699, 4.03, 7.493], [-16.918, 4.03, 7.493], [-4.57, 1.062, 8.282], [-12.79, 1.062, 8.282], [-21.009, 1.062, 8.282], [-7.757, 1.064, 8.28], [-15.976, 1.064, 8.28], [-24.195, 1.064, 8.28], [-2.056, 5.594, 8.975], [-10.276, 5.594, 8.975], [-18.495, 5.594, 8.975], [-6.165, 3.534, 9.017], [-14.384, 3.534, 9.017], [-22.603, 3.534, 9.017], [-24.623, 2.884, 9.302], [-8.184, 2.884, 9.302], [-16.404, 2.884, 9.302], [-4.146, 2.883, 9.303], [-12.365, 2.883, 9.303], [-20.584, 2.883, 9.303], [-2.055, 2.26, 9.425], [-10.274, 2.26, 9.425], [-18.493, 2.26, 9.425], [-6.165, 0.092, 9.75], [-14.384, 0.092, 9.75], [-22.603, 0.092, 9.75], [-3.622, 4.599, 10.513], [-11.841, 4.599, 10.513], [-20.06, 4.599, 10.513], [-0.487, 4.599, 10.513], [-8.706, 4.599, 10.513], [-16.926, 4.599, 10.513], [-4.615, 1.745, 11.112], [-12.715, 1.785, 11.18], [-21.132, 1.764, 11.041], [-7.802, 1.734, 11.141], [-15.865, 1.748, 11.104], [-24.254, 1.805, 11.106], [-1.982, 3.001, 11.953], [-10.31, 2.92, 11.973], [-18.5, 3.01, 12.195], [-6.162, 5.112, 12.188], [-14.331, 5.12, 12.192], [-22.641, 5.217, 12.224], [-0.048, 0.078, 12.278], [-8.268, -0.024, 12.349], [-16.439, 0.031, 12.252], [-4.068, 0.012, 12.298], [-12.282, 0.002, 12.35], [-20.52, 0.105, 12.209], [-2.063, 0.716, 12.559], [-10.27, 0.641, 12.704], [-18.477, 0.665, 12.399], [-6.217, 2.735, 12.618], [-14.4, 2.758, 12.705], [-22.62, 2.836, 12.619], [-3.508, 3.984, 13.5], [-11.802, 3.939, 13.592], [-20.157, 4.27, 13.628], [-0.482, 4.114, 13.63], [-8.735, 3.933, 13.557], [-16.787, 4.021, 13.435], [-4.516, 1.176, 14.044], [-12.809, 1.188, 14.116], [-21.067, 1.431, 13.833], [-7.719, 1.197, 14.083], [-16.012, 1.192, 14.044], [-24.204, 1.403, 13.912], [-1.925, 5.653, 14.96], [-10.272, 5.342, 15.042], [-18.555, 5.756, 14.829], [-6.07, 3.396, 14.92], [-14.498, 3.331, 15.089], [-22.551, 3.432, 15.0], [0.085, 2.805, 15.536], [-8.095, 2.756, 15.547], [-16.582, 2.802, 15.44], [-4.078, 2.868, 15.279], [-12.409, 2.754, 15.534], [-20.478, 2.837, 15.466], [-2.376, 2.002, 16.058], [-10.217, 3.108, 16.02], [-18.524, 2.384, 14.755], [-6.087, 5.678, 15.333], [-14.5, 5.635, 15.317], [-22.522, 5.754, 15.076], [-3.644, 4.773, 16.262], [-12.361, 4.895, 16.169], [-20.412, 6.265, 16.215], [0.018, 6.173, 16.22], [-8.119, 4.895, 16.18], [-16.915, 4.841, 16.158], [-24.802, 6.214, 18.15], [-27.318, 7.673, 18.113], [-20.047, 6.238, 18.148], [-22.404, 7.732, 18.239], [-24.846, 9.098, 18.184], [-27.52, 4.811, 18.155], [-15.014, 6.337, 18.258], [-17.374, 7.71, 18.163], [-20.0, 9.096, 18.164], [-22.381, 4.719, 18.263], [-10.078, 6.304, 18.252], [-12.585, 7.651, 18.177], [-15.0, 9.053, 18.207], [-17.348, 4.824, 18.115], [-5.159, 6.368, 18.23], [-7.633, 7.647, 18.167], [-10.119, 9.025, 18.134], [-12.501, 4.844, 18.142], [-5.163, 9.047, 18.207], [-7.725, 4.838, 18.146], [-23.238, 6.239, 20.245], [-25.7, 7.658, 20.204], [-18.301, 6.23, 20.187], [-20.742, 7.671, 20.24], [-23.262, 9.089, 20.284], [-25.723, 4.824, 20.207], [-13.35, 6.223, 20.255], [-15.854, 7.7, 20.28], [-18.287, 9.12, 20.201], [-20.732, 4.816, 20.25], [-8.424, 6.235, 20.256], [-10.924, 7.693, 20.252], [-13.347, 9.11, 20.226], [-15.838, 4.802, 20.24], [-28.144, 6.26, 20.229], [-5.997, 7.691, 20.26], [-8.453, 9.096, 20.21], [-10.91, 4.788, 20.224], [-28.156, 9.083, 20.219], [-6.005, 4.82, 20.23], [-24.879, 6.242, 22.37], [-27.344, 7.671, 22.37], [-19.947, 6.242, 22.37], [-22.413, 7.671, 22.37], [-24.879, 9.1, 22.37], [-27.344, 4.812, 22.37], [-15.016, 6.242, 22.37], [-17.482, 7.671, 22.37], [-19.947, 9.1, 22.37], [-22.413, 4.812, 22.37], [-10.084, 6.242, 22.37], [-12.55, 7.671, 22.37], [-15.016, 9.1, 22.37], [-17.482, 4.812, 22.37], [-5.153, 6.242, 22.37], [-7.619, 7.671, 22.37], [-10.084, 9.1, 22.37], [-12.55, 4.812, 22.37], [-5.153, 9.1, 22.37], [-7.619, 4.812, 22.37], [-23.235, 6.242, 24.525], [-25.701, 7.671, 24.525], [-18.304, 6.242, 24.525], [-20.769, 7.671, 24.525], [-23.235, 9.1, 24.525], [-25.701, 4.812, 24.525], [-13.372, 6.242, 24.525], [-15.838, 7.671, 24.525], [-18.304, 9.1, 24.525], [-20.769, 4.812, 24.525], [-8.441, 6.242, 24.525], [-10.906, 7.671, 24.525], [-13.372, 9.1, 24.525], [-15.838, 4.812, 24.525], [-28.166, 6.242, 24.525], [-5.975, 7.671, 24.525], [-8.441, 9.1, 24.525], [-10.906, 4.812, 24.525], [-28.166, 9.1, 24.525], [-5.975, 4.812, 24.525]]}, "structure_relaxed_by_DFT": {"cell_angstrom": [[0.0, 5.718, 0.0], [-24.657, 0.0, 0.0], [0.0, 0.0, 30.025]], "elements": ["O", "O", "O", "O", "O", "O", "La", "La", "La", "O", "O", "O", "In", "In", "In", "In", "In", "In", "O", "O", "O", "La", "La", "La", "O", "O", "O", "O", "O", "O", "O", "O", "O", "O", "O", "O", "La", "La", "La", "O", "O", "O", "In", "In", "In", "In", "In", "In", "O", "O", "O", "La", "La", "La", "O", "O", "O", "O", "O", "O", "O", "O", "O", "O", "O", "O", "La", "La", "La", "O", "O", "O", "In", "In", "In", "In", "In", "In", "O", "O", "O", "La", "La", "La", "O", "O", "O", "O", "O", "O", "O", "O", "O", "O", "O", "O", "La", "La", "La", "O", "O", "O", "In", "In", "In", "In", "In", "In", "O", "O", "O", "La", "La", "La", "O", "O", "O", "O", "O", "O", "Os", "Os", "Os", "Os", "Os", "Os", "Os", "Os", "Os", "Os", "Os", "Os", "Os", "Os", "Os", "Os", "Os", "Os", "Os", "Os", "Os", "Os", "Os", "Os", "Os", "Os", "Os", "Os", "Os", "Os", "Os", "Os", "Os", "Os", "Os", "Os", "Os", "Os", "Os", "Os", "Os", "Os", "Os", "Os", "Os", "Os", "Os", "Os", "Os", "Os", "Os", "Os", "Os", "Os", "Os", "Os", "Os", "Os", "Os", "Os", "Os", "Os", "Os", "Os", "Os", "Os", "Os", "Os", "Os", "Os", "Os", "Os", "Os", "Os", "Os", "Os", "Os", "Os", "Os", "Os"], "positions_angstrom": [[-4.254, 1.949, 5.5], [-12.473, 1.949, 5.5], [-20.692, 1.949, 5.5], [-8.079, 1.949, 5.5], [-16.298, 1.949, 5.5], [-24.517, 1.949, 5.5], [-2.056, 2.728, 6.146], [-10.276, 2.728, 6.146], [-18.495, 2.728, 6.146], [-6.166, 5.07, 6.036], [-14.385, 5.07, 6.036], [-22.604, 5.07, 6.036], [-24.543, 0.088, 6.436], [-8.105, 0.088, 6.436], [-16.324, 0.088, 6.436], [-4.227, 0.088, 6.436], [-12.446, 0.088, 6.436], [-20.666, 0.088, 6.436], [-2.057, 0.398, 6.503], [-10.276, 0.398, 6.503], [-18.495, 0.398, 6.503], [-6.167, 2.8, 6.546], [-14.386, 2.8, 6.546], [-22.605, 2.8, 6.546], [-3.632, 4.03, 7.494], [-11.851, 4.03, 7.494], [-20.07, 4.03, 7.494], [-0.48, 4.03, 7.493], [-8.699, 4.03, 7.493], [-16.918, 4.03, 7.493], [-4.57, 1.062, 8.282], [-12.79, 1.062, 8.282], [-21.009, 1.062, 8.282], [-7.757, 1.064, 8.28], [-15.976, 1.064, 8.28], [-24.195, 1.064, 8.28], [-2.056, 5.594, 8.975], [-10.276, 5.594, 8.975], [-18.495, 5.594, 8.975], [-6.165, 3.534, 9.017], [-14.384, 3.534, 9.017], [-22.603, 3.534, 9.017], [-24.623, 2.884, 9.302], [-8.184, 2.884, 9.302], [-16.404, 2.884, 9.302], [-4.146, 2.883, 9.303], [-12.365, 2.883, 9.303], [-20.584, 2.883, 9.303], [-2.055, 2.26, 9.425], [-10.274, 2.26, 9.425], [-18.493, 2.26, 9.425], [-6.165, 0.092, 9.75], [-14.384, 0.092, 9.75], [-22.603, 0.092, 9.75], [-3.622, 4.599, 10.513], [-11.841, 4.599, 10.513], [-20.06, 4.599, 10.513], [-0.487, 4.599, 10.513], [-8.706, 4.599, 10.513], [-16.926, 4.599, 10.513], [-4.611, 1.77, 11.129], [-12.745, 1.784, 11.166], [-21.084, 1.758, 11.073], [-7.796, 1.736, 11.106], [-15.889, 1.759, 11.119], [-24.23, 1.805, 11.083], [-1.976, 3.012, 11.984], [-10.316, 2.943, 11.962], [-18.472, 2.972, 12.154], [-6.154, 5.179, 12.217], [-14.345, 5.113, 12.208], [-22.652, 5.218, 12.235], [-0.07, 0.092, 12.247], [-8.296, 0.012, 12.309], [-16.45, 0.023, 12.258], [-4.06, 0.029, 12.283], [-12.296, 0.006, 12.326], [-20.515, 0.071, 12.229], [-2.081, 0.732, 12.519], [-10.289, 0.666, 12.659], [-18.483, 0.63, 12.43], [-6.25, 2.795, 12.54], [-14.392, 2.752, 12.709], [-22.594, 2.818, 12.582], [-3.493, 4.04, 13.57], [-11.814, 3.942, 13.544], [-20.137, 4.195, 13.6], [-0.515, 4.218, 13.687], [-8.698, 3.996, 13.516], [-16.807, 4.021, 13.455], [-4.402, 1.156, 14.095], [-12.794, 1.193, 14.08], [-21.051, 1.336, 13.922], [-7.744, 1.272, 13.989], [-15.984, 1.22, 14.004], [-24.311, 1.477, 13.824], [-1.999, 5.711, 14.942], [-10.289, 5.379, 14.979], [-18.603, 5.719, 14.854], [-6.07, 3.429, 14.824], [-14.465, 3.315, 15.203], [-22.568, 3.395, 14.913], [0.037, 2.823, 15.492], [-8.051, 2.806, 15.532], [-16.597, 2.804, 15.405], [-4.111, 2.87, 15.297], [-12.341, 2.747, 15.513], [-20.518, 2.856, 15.425], [-2.238, 2.204, 15.928], [-10.127, 3.13, 15.944], [-18.552, 2.31, 14.768], [-6.167, 5.721, 15.142], [-14.487, 5.635, 15.253], [-22.674, 5.7, 14.981], [-3.92, 4.87, 16.513], [-12.292, 4.885, 16.109], [-20.714, 5.669, 16.405], [-0.012, 6.244, 16.133], [-8.155, 5.057, 16.204], [-16.842, 4.87, 16.076], [-24.586, 6.264, 18.077], [-26.991, 7.766, 18.062], [-19.722, 6.238, 18.118], [-22.066, 7.775, 18.14], [-24.566, 9.136, 18.125], [-27.132, 4.855, 18.159], [-14.724, 6.371, 18.177], [-17.095, 7.71, 18.102], [-19.692, 9.052, 18.123], [-21.965, 4.874, 18.122], [-9.729, 6.332, 18.155], [-12.308, 7.671, 18.139], [-14.703, 9.052, 18.113], [-17.088, 4.87, 18.058], [-4.809, 6.189, 18.114], [-7.382, 7.709, 18.097], [-9.851, 9.049, 18.08], [-12.255, 4.883, 18.082], [-4.781, 9.232, 18.108], [-7.464, 4.875, 18.098], [-22.928, 6.272, 20.132], [-25.388, 7.703, 20.136], [-17.988, 6.272, 20.125], [-20.433, 7.701, 20.164], [-22.921, 9.157, 20.134], [-25.382, 4.87, 20.136], [-13.049, 6.255, 20.177], [-15.55, 7.721, 20.173], [-17.974, 9.155, 20.125], [-20.422, 4.833, 20.18], [-8.097, 6.278, 20.172], [-10.611, 7.709, 20.143], [-13.051, 9.154, 20.143], [-15.529, 4.838, 20.139], [-27.834, 6.322, 20.156], [-5.656, 7.713, 20.088], [-8.142, 9.13, 20.145], [-10.608, 4.826, 20.127], [-27.838, 9.113, 20.164], [-5.704, 4.846, 20.153], [-24.563, 6.278, 22.225], [-27.028, 7.708, 22.225], [-19.631, 6.278, 22.225], [-22.097, 7.708, 22.225], [-24.563, 9.137, 22.225], [-27.028, 4.849, 22.225], [-14.7, 6.278, 22.225], [-17.166, 7.708, 22.225], [-19.631, 9.137, 22.225], [-22.097, 4.849, 22.225], [-9.768, 6.278, 22.225], [-12.234, 7.708, 22.225], [-14.7, 9.137, 22.225], [-17.166, 4.849, 22.225], [-4.837, 6.278, 22.225], [-7.303, 7.708, 22.225], [-9.768, 9.137, 22.225], [-12.234, 4.849, 22.225], [-4.837, 9.137, 22.225], [-7.303, 4.849, 22.225], [-22.919, 6.278, 24.381], [-25.385, 7.708, 24.381], [-17.988, 6.278, 24.381], [-20.453, 7.708, 24.381], [-22.919, 9.137, 24.381], [-25.385, 4.849, 24.381], [-13.056, 6.278, 24.381], [-15.522, 7.708, 24.381], [-17.988, 9.137, 24.381], [-20.453, 4.849, 24.381], [-8.125, 6.278, 24.381], [-10.59, 7.708, 24.381], [-13.056, 9.137, 24.381], [-15.522, 4.849, 24.381], [-27.85, 6.278, 24.381], [-5.659, 7.708, 24.381], [-8.125, 9.137, 24.381], [-10.59, 4.849, 24.381], [-27.85, 9.137, 24.381], [-5.659, 4.849, 24.381]]}, "notes_on_the_results": {"warnings": ["The ceramic's top, from which the height is taken, is at its highest O, and 0.37 Å above the bare face's. Of the atoms in its outer 1 Å, 4 of 10 O have risen by 0.27 to 0.37 Å, 5 of 6 In have risen by 0.20 to 0.33 Å, 1 of 10 O has sunk by 0.84 Å and 3 of 3 La have sunk by 0.24 to 0.51 Å. The rest have kept their heights within 0.1 Å.", "Relaxed from where they part, the two sides would give 2.19 J/m². The work to part is less, since a side lies lower when it's relaxed as it was first made."]}, "run_times": ["search of a film's placings with PET-MAD (200 atoms): 318 s on 16 vCPUs (AMD EPYC).", "r²SCAN+rVV10 relaxation of a slab, 5 runs (80 to 200 atoms): 53 to 3,623 s each on 16 vCPUs (AMD EPYC, Intel Xeon).", "r²SCAN+rVV10 levels of a slab (200 atoms): 255 s on 16 vCPUs (AMD EPYC)."]}